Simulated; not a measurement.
{"formula": "Nb3CSb", "space_group": "Cmcm", "property": "orbital make-up of the electronic states", "method": {"name": "r²SCAN, with Löwdin's projections of the states", "program": "our DFT code", "known_error": "In our tests on 61 crystals, our DFT code and VASP agreed within 0.05 eV on a centre and 1 point on a share nine times in ten, but another choice of orbitals often changes a share by 10 to 60% of itself, and typically moves a centre by 0.1 eV, or by 0.3 for an early metal's d and 0.7 for a metal's p."}, "notes": ["Our DFT code projects the states on free atoms' orbitals, made orthogonal by Löwdin's method, and our own script averages over energy, so counts and shares are approximate.", "A shell's centre is the mean energy of the middle 80% of its filled states, over all its element's atoms, and its marks are the means around their 10% and 90% points. Its count includes its share of the bonds, so a formally empty shell has one too.", "Energies are from the Fermi level, and states are counted down to −17 eV. A shell may have gaps between its marks, so its centre is a mean and needn't be a level. Weight in a distant band can pull a mark far out, and the centre too.", "Densities of states are of both spins, and are converged to about 5%, except beside narrow peaks and in dips. Those at the Fermi level are averaged over about 0.1 eV, so beside a steep edge they take in its tail.", "The rest of the states lies in shells that aren't named, such as most elements' outer s, or in no orbital, as between the atoms. Most metals' empty p shells aren't projected on, so their neighbours' counts and shares take in part of that weight.", "These states are calculated without spin–orbit coupling, which would split Sb 5p."], "values": {"filled_shells": {"Nb 4d": {"electrons_per_atom": 4.2, "centre_eV": -2.89, "lower_mark_eV": -7.1, "upper_mark_eV": -0.6}, "C 2p": {"electrons_per_atom": 3.2, "centre_eV": -4.49, "lower_mark_eV": -6.0, "upper_mark_eV": -2.9}, "Sb 5s": {"electrons_per_atom": 1.4, "centre_eV": -10.8, "lower_mark_eV": -11.6, "upper_mark_eV": -7.2}, "Sb 5p": {"electrons_per_atom": 3.4, "centre_eV": -4.28, "lower_mark_eV": -6.1, "upper_mark_eV": -1.9}}, "states_at_the_fermi_level_per_eV_per_atom": 0.5, "mean_states_per_eV_per_atom_in_ranges_from_the_fermi_level": {"−1.5 to 0 eV": 0.49, "−0.3 to 0 eV": 0.48, "0 to 0.3 eV": 0.52, "0 to 1.5 eV": 0.69}, "shares_at_the_fermi_level_percent": {"Nb 4d": 85, "Sb 5p": 5, "C 2p": 4, "Sb 5s": 1, "the rest": 5}, "states_at_the_fermi_level_per_eV_per_atom_of_its_element": {"Nb 4d": 0.7, "C 2p": 0.1, "Sb 5s": 0.027, "Sb 5p": 0.13}}, "structure": {"cell": {"a": 3.397, "b": 11.411, "c": 8.454}, "sites": [["Nb", "4c", 0, 0.0352, 0.25], ["Nb", "8f", 0, 0.3799, 0.049], ["C", "4a", 0, 0, 0], ["Sb", "4c", 0, 0.7396, 0.25]], "relaxed_in": "r²SCAN", "starting_structure": "a calculated one from the Open Quantum Materials Database"}, "ground_state": {"method": "r²SCAN", "program": "our DFT code", "energy_above_hull_meV_per_atom": 64, "magnetic_order": "none"}, "notes_on_the_results": {"notes": ["Within 1.5 eV of the Fermi level the density of states, per eV and atom and averaged over about 0.1 eV, is highest (0.81) at +0.55 eV. Within 1.5 eV of the Fermi level it is lowest (0.41) at −0.95 eV."]}, "run_times": {"this_property": ["Our DFT code, r²SCAN single point with density of states (10 atoms, 605 k-points, 3,200-point k-mesh for the density of states): 36 s on 16 vCPUs (Intel Xeon)."]}}